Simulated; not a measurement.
{"formula": "Ni2CrO2(BO3)", "space_group": "Pbam", "property": "band gap", "method": {"name": "HSE06, without phonons or spin–orbit coupling", "program": "dft", "known_error": "In our tests on 44 magnetic insulators of 3d metals, HSE06 missed the measured gap, mostly an edge of absorption, by 0.7 eV on average, and was usually too wide."}, "notes": ["HSE06's band edges were sought on its k-mesh, at points where the ground state's bands lie at or near their edges, and where its own levels pointed to a narrower gap. So a place that symmetry doesn't fix is usually taken from those bands, and is only rough.", "Excitations within a partly filled d shell can absorb light far below this gap.", "Coordinates of k are in the reciprocal axes of the conventional cell.", "The remaining notes are on the crystal's structure and ground state.", "r²SCAN+U can choose the wrong magnetic order, or give one to a crystal that really has none."], "values": {"band_gap_eV": 4.47, "gap_type": "indirect", "valence_top_at": "zone-boundary point k = (0, 0.5, 0.5)", "conduction_bottom_at": "near k = (0.5, 0, 0.17)", "least_direct_gap_eV": 4.62, "least_direct_gap_at": "zone-boundary point k = (0.5, 0, 0)", "sizes_of_the_largest_moments_within_atomic_spheres_μB": {"Cr": 2.46, "Ni": 1.71, "O": 0.14}}, "structure": {"cell": {"a": 9.227, "b": 12.109, "c": 2.991}, "sites": [["Ni", "2a", 0, 0, 0], ["Ni", "2d", 0, 0.5, 0.5], ["Ni", "4g", -0.0004, 0.2811, 0], ["Cr", "4h", 0.2408, 0.1138, 0.5], ["B", "4h", 0.2294, 0.8608, 0.5], ["O", "4g", 0.1099, 0.1431, 0], ["O", "4g", 0.1192, 0.577, 0], ["O", "4h", 0.1222, 0.3593, 0.5], ["O", "4h", 0.1525, 0.9591, 0.5], ["O", "4h", 0.1548, 0.762, 0.5]], "relaxed_in": "r²SCAN+U (U = 2.4 eV on Ni and 1 eV on Cr)", "starting_structure": "a calculated one from the Materials Project"}, "ground_state": {"method": "r²SCAN+U", "program": "dft", "energy_above_hull_meV_per_atom": 0, "band_gap_eV": 3.09, "magnetic_order": "antiferromagnetic"}, "run_times": {"this_property": ["HSE06 single point with band energies (36 atoms, 24 k-points, bands at 5 k-points, spin-polarised): 97 s on 16 vCPUs (AMD EPYC)."]}}